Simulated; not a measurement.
{"case": "Ge in place of Si at the interface of NiSi(001) on Si(001)", "method": "The results below are calculated by density functional theory, and not measured. Each follows the name of its functional. The learned potential PET-MAD relaxed 308 starting structures. From its lowest, r²SCAN in our DFT code (PAW, 500 eV, Gaussian smearing of 0.1 eV) relaxed 23 to 0.02 eV/Å on a shifted 3×2 k-mesh, and gave the listed sites' values on 5×4. The slab has a dipole correction. Its two ends are held, at the distance that PET-MAD's relaxation or else the clean cell gave, unless r²SCAN's stress across it was over 0.3 GPa and so reset that. HSE06, also in our DFT code, ran on the whole cell at r²SCAN's structures. Its value is its difference from r²SCAN on 3×2, added to r²SCAN's. Taking that on 2×2 instead moves the energies and shifts that are given by up to 0.01 eV. For 5 of HSE06's sites our DFT code warned that a state with a gap or unpaired electrons might lie lower, which wasn't pursued. Band edges are the bulk crystal's in the same functional, placed in the cell by the potential at its atoms. For the lower density, only each region's lowest site, and any undistorted rival of a distorted one, were relaxed again by r²SCAN in a wider cell, with spin where they had it and values on 2×3. The meshes leave a change of under about 0.03 eV between the densities unresolved. A site has spin only where a moment is given. Nothing has spin–orbit coupling.", "check_against_measurements": "This method failed its check against measurements: r²SCAN missed 14 segregation and partition energies at silicides and germanides by 0.46 eV (root mean square), against 0.28 eV for guessing zero, though nearly all of those rest on one study each and about half weren't at equilibrium. Its shifts at the lowest site missed 22 measured changes in the effective barrier, mostly at unknown densities of dopant, by 0.26 eV, against 0.29 eV for guessing no change, and had the right sign for only 11 of the 15 that were 0.1 eV or more. No measurement tested the segregation energy from the semiconductor's interior, which site is lowest, the barriers themselves, or any value in HSE06 or at the lower density.", "numerical_checks": "In 24 cases at contacts, r²SCAN single points in VASP came within 0.08 eV of our DFT code's for one segregation energy each and any shift, and a finer k-mesh moved those by up to 0.04 eV. A longer search found no lower site for that energy but for a form of Se in Si that only a dense sheet can take. A slab thinner by a fifth moved four dopants' energies at one contact by up to 0.07 eV from the semiconductor's interior and 0.13 eV from the metal's.", "limits": "This is one ordered interface at 0 K, with one dopant atom in each cell. It has no steps, dislocations, vacancies, clusters or second phases, which can dominate a real sample, and nothing tests whether so much of the dopant would dissolve.", "interface": "Calculated figures here are r²SCAN's, unless another method is named. NiSi (MnP type, space group Pnma, with a = 5.11, b = 3.35 and c = 5.57 Å before straining) is laid with its (001) face on Si(001), and its [2 1 0] direction along the semiconductor's [0 1 0]. The semiconductor has r²SCAN's own lattice, and the contact is strained to fit it, by +1.3% along that direction and +2.7% across it, with a shear strain of 0.5%. That leaves it under a mean tension of 3.5 GPa, which a relaxed film lacks. That stress lowers a dopant's energy inside the contact by about 0.11 eV for each 5 Å³ that it adds, and does the opposite for one that shrinks the crystal. This orientation was picked because it fits a small cell, and needn't be the one in which a real film grows. The Si ends in a plane of 5 Si (a whole one has 6), with 1 bond between those atoms. The next plane has 1 Ni, and the one over it 6 Si. At the interface, 1 Si and 1 Ni lie off the contact's own sites, and are counted with it. The bonds from the semiconductor to the contact, up to 1.2 times the sum of the covalent radii, are 8 Si–Ni of 2.30 to 2.79 Å and 7 Si–Si of 2.32 to 2.61 Å. The slab has 30 Å of the semiconductor under 17 Å of the contact. The contact's far face is held on the strained crystal's sites, and is bare. Hydrogen closes every bond of the semiconductor's far face. The learned potential PET-MAD searched over where each crystal ends and how the two lie, with single atoms of Ni and Si added or removed, and r²SCAN relaxed 10 of its lowest structures. The lowest of those was taken. Short anneals with that potential then found no lower arrangement of the same atoms, and in r²SCAN another is only 0.07 eV higher. The search may have missed a lower structure, and kept only abrupt ones, so any mixing or further reaction of the two crystals is left out. The structure wasn't compared with a measured one.", "definitions": "The segregation energy is that of the cell with Ge on the lowest site found at the interface, less that with it on the lowest found in one side's interior, both in place of Si. It is negative where the dopant prefers the interface, which reaches from about 3.4 Å under the boundary to 3.7 Å over it. The boundary is the height at which Si, below, meets NiSi. The energies in sites count from that lowest site at the interface. Every cell is neutral and has one dopant, so in an interior too the dopants form a sheet. Its carriers can pass to the other side, 1 to 2 nm away, so that reference isn't a bulk crystal's at a set Fermi level. The shift is the doped cell's barrier for electrons less the clean cell's, from the electrostatic potential at the deep atoms of each side, so that it includes any band bending in the first 1 to 2 nm. The barrier for holes changes by as much the other way. A barrier lies between the Fermi level and a band edge of bulk Si, and is negative where the Fermi level is in that band. Ge was also tried in place of Ni or as an interstitial, with DFT only where the potential put that near the lowest. Sites that replace different atoms are compared at the chemical potentials that the crystals Si and NiSi set.", "warnings": ["In r²SCAN the fit leaves NiSi under a mean tension of 3.5 GPa, which can move a misfitting dopant's energy there by tenths of an eV from a relaxed film's."], "dopant_density_in_1e14_per_cm2": 1.12, "segregation_energy_eV": {"from the interior of Si": {"r2SCAN": -0.06, "HSE06": -0.08}, "from the interior of NiSi": {"r2SCAN": -0.49, "HSE06": -0.46}}, "electron_barrier_shift_eV": {"r2SCAN": -0.01, "HSE06": -0.01}, "lowest_site_at_the_interface": {"relaxed_in": "r2SCAN", "place": "the first atomic layer of Si", "sort": "in place of Si", "height_over_the_boundary_A": 0.2, "neighbours": "2 Ni at 2.41 to 2.60 Å and 3 Si at 2.41 to 2.66 Å", "replaces_atom": 120}, "partition_energy_eV": {"inside NiSi less inside Si": {"r2SCAN": 0.43, "HSE06": 0.38}}, "barriers_eV": {"r2SCAN": {"clean": {"for electrons": 0.67, "for holes": 0.11}, "doped": {"for electrons": 0.66, "for holes": 0.12}}, "HSE06": {"clean": {"for electrons": 0.9, "for holes": 0.25}, "doped": {"for electrons": 0.89, "for holes": 0.26}}}, "at_a_lower_density_in_r2SCAN": {"dopant_density_in_1e14_per_cm2": 0.56, "segregation_energy_eV": {"from the interior of Si": -0.07, "from the interior of NiSi": -0.5}, "electron_barrier_shift_eV": -0.01, "neighbours_at_the_interface": "2 Ni at 2.40 to 2.61 Å and 3 Si at 2.41 to 2.67 Å"}, "sites": [{"relaxed_in": "r2SCAN", "place": "the interior of Si", "sort": "in place of Si", "height_over_the_boundary_A": -13.6, "neighbours": "4 Si at 2.39 Å", "replaces_atom": 74, "counts_as_the_interface": false, "energy_eV": {"r2SCAN": 0.06, "HSE06": 0.08}}, {"relaxed_in": "r2SCAN", "place": "the seventh atomic layer of Si", "sort": "in place of Si", "height_over_the_boundary_A": -8.2, "neighbours": "4 Si at 2.39 to 2.40 Å", "replaces_atom": 96, "counts_as_the_interface": false, "energy_eV": {"r2SCAN": 0.05}}, {"relaxed_in": "r2SCAN", "place": "the third atomic layer of Si", "sort": "in place of Si", "height_over_the_boundary_A": -2.6, "neighbours": "4 Si at 2.39 to 2.46 Å", "replaces_atom": 148, "counts_as_the_interface": true, "energy_eV": {"r2SCAN": 0.02, "HSE06": 0.03}, "electron_barrier_shift_eV": {"r2SCAN": 0.0, "HSE06": 0.0}}, {"relaxed_in": "r2SCAN", "place": "the second atomic layer of Si", "sort": "in place of Si", "height_over_the_boundary_A": -1.3, "neighbours": "4 Si at 2.41 to 2.49 Å", "replaces_atom": 119, "counts_as_the_interface": true, "energy_eV": {"r2SCAN": 0.0, "HSE06": 0.02}, "electron_barrier_shift_eV": {"r2SCAN": -0.01, "HSE06": -0.02}}, {"relaxed_in": "r2SCAN", "place": "the first atomic layer of Si", "sort": "in place of Si", "height_over_the_boundary_A": 0.0, "neighbours": "3 Si at 2.38 to 2.49 Å and 1 Ni at 2.54 Å", "replaces_atom": 138, "counts_as_the_interface": true, "energy_eV": {"r2SCAN": 0.01}, "electron_barrier_shift_eV": {"r2SCAN": -0.01}}, {"relaxed_in": "r2SCAN", "place": "the first atomic layer of Si", "sort": "in place of Si", "height_over_the_boundary_A": 0.2, "neighbours": "2 Ni at 2.41 to 2.60 Å and 3 Si at 2.41 to 2.66 Å", "replaces_atom": 120, "counts_as_the_interface": true, "energy_eV": {"r2SCAN": 0.0, "HSE06": 0.0}, "electron_barrier_shift_eV": {"r2SCAN": -0.01, "HSE06": -0.01}}, {"relaxed_in": "r2SCAN", "place": "the interior of NiSi", "sort": "in place of Si", "height_over_the_boundary_A": 8.6, "neighbours": "6 Ni at 2.33 to 2.47 Å", "replaces_atom": 243, "counts_as_the_interface": false, "energy_eV": {"r2SCAN": 0.49, "HSE06": 0.46}}, {"relaxed_in": "r2SCAN", "place": "the interior of NiSi", "sort": "in place of Si", "height_over_the_boundary_A": 9.6, "neighbours": "6 Ni at 2.34 to 2.45 Å", "replaces_atom": 249, "counts_as_the_interface": false, "energy_eV": {"r2SCAN": 0.5}}], "change_in_an_electrons_potential_energy": {"about": "In r²SCAN, with the dopant on that lowest site: the median over the other atoms in slices of 4 Å, against the deep atoms of Si.", "height_over_the_boundary_A": [-29, -26, -22, -18, -14, -10, -5, -2, 2, 6, 10, 14, 16], "eV": [0.0, 0.0, 0.0, 0.0, 0.0, 0.0, 0.0, 0.0, 0.01, 0.01, 0.01, 0.01, 0.01]}, "structures": {"about": "Cartesian positions in Å, both relaxed in r²SCAN. The doped one has the lowest site at the interface, and began from PET-MAD's relaxed structure. Atoms count from 1.", "cell": [[3.8496, 7.6993, 0.0], [-7.6993, 7.6993, 0.0], [0.0, 0.0, 60.9708]], "boundary_z": 37.75, "held_atoms": [1, 2, 9, 10, 17, 18, 25, 26, 33, 34, 41, 42, 49, 50, 51, 52, 53, 54, 55, 56, 57, 58, 59, 60, 204, 205, 206, 207, 220, 221, 222, 223, 236, 237, 238, 239, 252, 253, 254, 255, 268, 269, 270, 271], "clean": ["Si 3.535 7.681 7.873", "Si 0.033 1.907 9.158", "Si -5.745 5.756 10.518", "Si -5.783 7.681 11.877", "Si -0.008 11.530 13.237", "Si -3.854 5.755 14.597", "Si 1.920 9.605 15.958", "Si -1.929 3.830 17.319", "Si -0.315 3.832 7.873", "Si 0.033 5.756 9.159", "Si -5.746 9.605 10.518", "Si 1.917 3.831 11.877", "Si -3.858 7.680 13.237", "Si -3.854 9.605 14.598", "Si -1.929 5.755 15.958", "Si -1.929 7.679 17.318", "Si -0.315 7.681 7.873", "Si 0.033 9.606 9.159", "Si 1.954 5.756 10.518", "Si 1.917 7.681 11.877", "Si -3.858 11.530 13.237", "Si -3.854 13.454 14.597", "Si -1.929 9.605 15.958", "Si -1.929 11.529 17.319", "Si -0.315 11.531 7.873", "Si -3.817 5.756 9.159", "Si -1.896 1.906 10.518", "Si -1.933 3.831 11.877", "Si 3.842 7.680 13.237", "Si -0.005 1.906 14.597", "Si -1.930 13.454 15.958", "Si -5.779 7.679 17.318", "Si -4.165 7.681 7.873", "Si -3.817 9.606 9.159", "Si -1.896 5.756 10.518", "Si -1.933 7.681 11.877", "Si -0.008 3.831 13.237", "Si -0.005 5.755 14.597", "Si -5.779 9.605 15.958", "Si -5.779 11.529 17.319", "Si -4.164 11.531 7.873", "Si -3.816 13.456 9.159", "Si -1.896 9.605 10.518", "Si -1.933 11.530 11.877", "Si -0.008 7.680 13.237", "Si -0.005 9.605 14.598", "Si 1.920 5.755 15.958", "Si 1.920 7.679 17.318", "H 2.062 7.680 7.670", "H -7.448 7.681 6.500", "H 0.252 3.832 6.500", "H -1.788 3.831 7.670", "H -1.788 7.683 7.670", "H 0.252 7.680 6.501", "H -1.788 11.531 7.670", "H -3.599 3.832 6.500", "H -5.638 7.681 7.670", "H -3.597 7.682 6.500", "H -5.637 11.531 7.671", "H -3.597 11.531 6.501", "Si -3.854 15.378 18.679", "Si -0.004 1.904 20.039", "Si -1.928 13.454 21.402", "Si -5.778 7.680 22.763", "Si -0.003 11.527 24.118", "Si -3.856 5.751 25.477", "Si 1.924 9.603 26.849", "Si -1.931 3.830 28.212", "Si -3.853 15.369 29.562", "Si -0.005 3.830 18.680", "Si -0.004 5.755 20.040", "Si -5.779 9.603 21.399", "Si -5.778 11.527 22.759", "Si -3.853 7.681 24.125", "Si -3.852 9.607 25.487", "Si -1.932 5.746 26.836", "Si -1.925 7.673 28.185", "Si -0.009 3.836 29.577", "Si -0.004 7.679 18.678", "Si -0.004 9.603 20.039", "Si 1.921 5.755 21.402", "Si 1.921 7.679 22.764", "Si -3.852 11.526 24.119", "Si -3.852 13.449 25.479", "Si -1.923 9.611 26.846", "Si -1.925 11.536 28.213", "Si -0.003 7.657 29.543", "Si -0.004 11.529 18.680", "Si -3.854 5.755 20.040", "Si 1.921 9.602 21.400", "Si -1.928 3.829 22.758", "Si -3.853 15.379 24.125", "Si -0.003 1.907 25.485", "Si -1.929 13.452 26.841", "Si -5.780 7.679 28.197", "Si -0.003 11.531 29.582", "Si -3.854 7.679 18.678", "Si -3.854 9.603 20.039", "Si -1.929 5.756 21.401", "Si -1.928 7.680 22.763", "Si -0.004 3.827 24.118", "Si -0.004 5.748 25.481", "Si -5.779 9.610 26.848", "Si -5.777 11.531 28.218", "Si -3.848 7.685 29.541", "Si -3.854 11.529 18.680", "Si -3.853 13.454 20.041", "Si -1.929 9.602 21.399", "Si -1.928 11.526 22.758", "Si -0.003 7.679 24.126", "Si 0.000 9.606 25.484", "Si 1.923 5.744 26.839", "Si 1.926 7.666 28.195", "Si -3.847 11.535 29.580", "Si -0.022 1.896 30.914", "Si -5.741 5.768 32.292", "Si -5.772 7.706 33.649", "Si 0.009 11.466 35.071", "Si -4.063 5.712 36.398", "Si -1.727 1.905 37.974", "Si -0.002 5.762 30.946", "Si -5.784 9.593 32.247", "Si -5.773 11.502 33.606", "Si -3.907 7.696 35.088", "Si -3.691 9.689 36.354", "Si -2.002 5.783 37.556", "Si -0.018 9.568 30.900", "Si 1.926 5.772 32.310", "Si 1.911 7.706 33.685", "Si -3.771 11.503 34.866", "Si -3.848 13.397 36.214", "Si -2.267 7.785 38.707", "Si -3.834 5.784 30.920", "Si 1.890 9.587 32.263", "Si -1.997 3.822 33.589", "Si 0.010 0.012 35.015", "Si 0.012 1.956 36.363", "Si -2.168 13.195 37.837", "Si -3.844 9.594 30.916", "Si -1.930 5.791 32.313", "Si -1.928 7.685 33.750", "Si -0.072 3.782 34.877", "Si -0.032 5.691 36.228", "Si -5.747 10.341 37.471", "Si -3.840 13.460 30.950", "Si -1.921 9.555 32.285", "Si -1.840 11.497 33.589", "Si 0.027 7.764 35.120", "Si 0.037 9.645 36.636", "Si 1.928 5.040 37.331", "Ni -5.861 9.662 39.691", "Ni 0.779 4.334 40.373", "Si -3.802 9.717 38.960", "Si -4.628 11.447 40.749", "Ni -2.969 8.458 42.410", "Ni -4.143 10.689 43.003", "Si -5.232 9.022 41.822", "Si 1.263 3.597 43.589", "Ni -0.466 6.515 39.768", "Ni -1.244 9.086 40.318", "Si 1.891 6.129 39.381", "Si 0.825 8.195 40.809", "Ni 2.346 5.218 42.394", "Ni 1.210 7.523 43.044", "Si 0.089 5.824 41.917", "Si -1.030 8.241 43.635", "Ni -2.566 11.567 39.612", "Ni -3.786 13.638 40.447", "Si -0.415 10.983 39.132", "Si -5.179 5.426 40.746", "Ni 0.052 9.830 42.382", "Ni -1.050 12.223 43.012", "Si -2.165 10.650 41.739", "Si -3.324 12.884 43.521", "Ni 2.879 8.185 39.696", "Ni -2.376 2.676 40.278", "Si -6.408 7.429 39.241", "Si -0.033 2.162 40.918", "Ni -6.016 6.835 42.350", "Ni 0.485 1.402 43.096", "Si 3.219 7.462 41.904", "Si -1.842 2.031 43.618", "Ni -3.042 5.229 39.689", "Ni -4.279 7.652 40.189", "Si -1.078 4.114 39.054", "Si -2.252 6.872 41.066", "Ni -0.762 3.649 42.432", "Ni -1.870 5.993 43.142", "Si -2.930 4.332 41.829", "Si -4.090 6.748 43.606", "Ni -1.899 9.864 37.856", "Ni -5.660 9.812 45.120", "Ni 0.883 4.401 45.786", "Si -3.396 9.184 44.576", "Si -4.540 11.441 46.317", "Ni -2.997 8.345 47.832", "Ni -5.662 9.812 50.557", "Ni 0.883 4.413 51.214", "Ni -4.153 10.652 48.504", "Si -3.394 9.131 50.017", "Si -5.266 9.025 47.302", "Si 1.271 3.621 49.037", "Si -4.553 11.446 51.802", "Ni -3.007 8.348 53.259", "Ni -4.162 10.658 53.937", "Si -5.272 9.029 52.725", "Si 1.272 3.640 54.471", "Ni -0.269 6.713 45.117", "Ni -1.424 9.052 45.796", "Si 1.985 6.023 44.569", "Si 0.834 8.346 46.332", "Ni 2.389 5.254 47.828", "Ni -0.272 6.728 50.559", "Ni -1.425 9.032 51.223", "Ni 1.233 7.555 48.509", "Si 1.997 6.041 50.020", "Si 0.123 5.926 47.297", "Si -1.034 8.247 49.049", "Si 0.834 8.366 51.802", "Ni 2.382 5.269 53.259", "Ni 1.227 7.579 53.937", "Si 0.117 5.949 52.725", "Si -1.038 8.259 54.471", "Ni -2.580 11.380 45.085", "Ni -3.731 13.657 45.746", "Si -0.329 10.685 44.543", "Si -1.472 12.988 46.323", "Ni 0.073 9.875 47.836", "Ni -2.580 11.353 50.559", "Ni -3.732 13.654 51.218", "Ni -1.078 12.191 48.509", "Si -0.315 10.665 50.019", "Si -2.190 10.575 47.287", "Si -3.342 12.871 49.044", "Si -1.473 12.986 51.803", "Ni 0.073 9.888 53.259", "Ni -1.082 12.198 53.937", "Si -2.192 10.569 52.725", "Si -3.347 12.879 54.471", "Ni 2.803 8.238 45.111", "Ni -2.222 2.855 45.793", "Si -6.454 7.588 44.573", "Si 0.059 2.181 46.320", "Ni -6.080 6.805 47.826", "Ni 2.806 8.269 50.560", "Ni -2.194 2.874 51.222", "Ni 0.459 1.401 48.505", "Si -6.474 7.587 50.016", "Si 3.204 7.461 47.295", "Si -1.810 2.081 49.048", "Si 0.065 2.207 51.802", "Ni -6.087 6.809 53.259", "Ni 0.458 1.419 53.937", "Si 3.197 7.489 52.725", "Si -1.807 2.100 54.471", "Ni -3.364 5.193 45.120", "Ni -4.494 7.520 45.782", "Si -1.099 4.472 44.618", "Si -2.240 6.822 46.326", "Ni -0.705 3.707 47.825", "Ni -3.352 5.193 50.558", "Ni -4.503 7.495 51.216", "Ni -1.845 6.022 48.505", "Si -1.086 4.501 50.016", "Si -2.967 4.398 47.293", "Si -4.109 6.712 49.042", "Si -2.245 6.828 51.801", "Ni -0.697 3.729 53.259", "Ni -1.852 6.039 53.937", "Si -2.962 4.410 52.725", "Si -4.117 6.719 54.471"], "doped": ["Si 3.535 7.681 7.822", "Si 0.033 1.907 9.107", "Si -5.745 5.756 10.468", "Si -5.783 7.681 11.828", "Si -0.009 11.530 13.188", "Si -3.856 5.755 14.549", "Si 1.919 9.605 15.911", "Si -1.931 3.831 17.272", "Si -0.315 3.832 7.822", "Si 0.033 5.756 9.108", "Si -5.746 9.606 10.467", "Si 1.916 3.831 11.827", "Si -3.859 7.681 13.189", "Si -3.856 9.606 14.549", "Si -1.931 5.755 15.910", "Si -1.931 7.680 17.271", "Si -0.315 7.681 7.822", "Si 0.033 9.606 9.108", "Si 1.954 5.756 10.467", "Si 1.916 7.681 11.827", "Si -3.859 11.530 13.188", "Si -3.856 13.455 14.549", "Si -1.931 9.605 15.911", "Si -1.931 11.530 17.272", "Si -0.315 11.531 7.822", "Si -3.817 5.756 9.107", "Si -1.896 1.906 10.467", "Si -1.934 3.831 11.827", "Si 3.841 7.681 13.188", "Si -0.006 1.906 14.549", "Si -1.931 13.454 15.910", "Si -5.781 7.680 17.271", "Si -4.165 7.681 7.822", "Si -3.817 9.606 9.108", "Si -1.897 5.756 10.467", "Si -1.934 7.681 11.827", "Si -0.009 3.831 13.188", "Si -0.006 5.756 14.549", "Si -5.781 9.605 15.911", "Si -5.781 11.530 17.273", "Si -4.164 11.531 7.822", "Si -3.816 13.456 9.108", "Si -1.896 9.606 10.467", "Si -1.934 11.530 11.827", "Si -0.009 7.681 13.188", "Si -0.006 9.605 14.549", "Si 1.919 5.755 15.911", "Si 1.919 7.680 17.271", "H 2.062 7.680 7.619", "H -7.448 7.681 6.449", "H 0.252 3.832 6.449", "H -1.788 3.831 7.618", "H -1.788 7.683 7.619", "H 0.252 7.680 6.449", "H -1.788 11.531 7.619", "H -3.599 3.832 6.449", "H -5.638 7.681 7.619", "H -3.597 7.682 6.449", "H -5.637 11.531 7.620", "H -3.597 11.531 6.449", "Si -3.856 15.379 18.633", "Si -0.006 1.905 19.994", "Si -1.931 13.455 21.357", "Si -5.781 7.681 22.719", "Si -0.006 11.529 24.074", "Si -3.859 5.753 25.435", "Si 1.921 9.606 26.806", "Si -1.934 3.832 28.170", "Si -3.856 15.375 29.520", "Si -0.006 3.831 18.634", "Si -0.006 5.756 19.995", "Si -5.781 9.604 21.355", "Si -5.781 11.529 22.715", "Si -3.856 7.683 24.081", "Si -3.855 9.609 25.444", "Si -1.935 5.748 26.794", "Si -1.929 7.676 28.144", "Si -0.012 3.839 29.537", "Si -0.006 7.680 18.632", "Si -0.006 9.604 19.994", "Si 1.919 5.756 21.357", "Si 1.919 7.681 22.720", "Si -3.855 11.528 24.075", "Si -3.856 13.451 25.437", "Si -1.927 9.613 26.803", "Si -1.929 11.538 28.170", "Si -0.007 7.660 29.503", "Si -0.006 11.530 18.634", "Si -3.856 5.756 19.995", "Si 1.918 9.604 21.355", "Si -1.931 3.831 22.714", "Si -3.856 15.381 24.082", "Si -0.006 1.909 25.442", "Si -1.932 13.455 26.798", "Si -5.783 7.683 28.154", "Si -0.007 11.531 29.539", "Si -3.856 7.680 18.632", "Si -3.856 9.604 19.994", "Si -1.931 5.757 21.356", "Si -1.930 7.681 22.720", "Si -0.007 3.829 24.075", "Si -0.007 5.750 25.438", "Si -5.782 9.613 26.805", "Si -5.780 11.534 28.177", "Si -3.852 7.688 29.500", "Si -3.856 11.530 18.634", "Si -3.856 13.455 19.995", "Si -1.931 9.603 21.354", "Si -1.931 11.528 22.714", "Si -0.006 7.681 24.082", "Si -0.003 9.609 25.441", "Si 1.920 5.748 26.798", "Si 1.922 7.670 28.154", "Si -3.851 11.539 29.539", "Si -0.024 1.900 30.876", "Si -5.744 5.772 32.249", "Si -5.769 7.708 33.611", "Si -0.002 11.476 35.027", "Si -4.061 5.714 36.368", "Ge -1.748 1.839 37.895", "Si -0.006 5.765 30.907", "Si -5.787 9.597 32.211", "Si -5.770 11.511 33.566", "Si -3.909 7.702 35.060", "Si -3.690 9.697 36.333", "Si -2.007 5.783 37.542", "Si -0.022 9.571 30.862", "Si 1.926 5.779 32.268", "Si 1.907 7.709 33.649", "Si -3.775 11.509 34.837", "Si -3.848 13.401 36.190", "Si -2.264 7.785 38.700", "Si -3.839 5.784 30.875", "Si 1.887 9.589 32.225", "Si -2.001 3.824 33.553", "Si 0.012 0.009 34.975", "Si 0.052 1.970 36.293", "Si -2.165 13.193 37.810", "Si -3.848 9.597 30.876", "Si -1.938 5.790 32.269", "Si -1.940 7.682 33.705", "Si -0.069 3.801 34.834", "Si -0.037 5.695 36.209", "Si -5.745 10.349 37.459", "Si -3.843 13.467 30.906", "Si -1.927 9.558 32.247", "Si -1.850 11.504 33.548", "Si 0.012 7.755 35.073", "Si -0.031 9.641 36.567", "Si 1.926 5.050 37.314", "Ni -5.867 9.656 39.677", "Ni 0.784 4.339 40.376", "Si -3.807 9.713 38.950", "Si -4.631 11.445 40.742", "Ni -2.965 8.461 42.404", "Ni -4.140 10.689 42.995", "Si -5.230 9.022 41.812", "Si 1.265 3.599 43.587", "Ni -0.456 6.523 39.766", "Ni -1.228 9.095 40.301", "Si 1.902 6.118 39.377", "Si 0.835 8.200 40.810", "Ni 2.349 5.218 42.394", "Ni 1.213 7.526 43.044", "Si 0.092 5.830 41.916", "Si -1.027 8.244 43.633", "Ni -2.573 11.566 39.602", "Ni -3.779 13.631 40.452", "Si -0.425 11.006 39.122", "Si -5.180 5.426 40.740", "Ni 0.055 9.833 42.378", "Ni -1.050 12.224 43.006", "Si -2.161 10.649 41.729", "Si -3.322 12.885 43.517", "Ni 2.897 8.166 39.711", "Ni -2.387 2.690 40.273", "Si -6.404 7.417 39.231", "Si -0.037 2.168 40.910", "Ni -6.013 6.836 42.349", "Ni 0.488 1.404 43.091", "Si 3.224 7.459 41.906", "Si -1.838 2.034 43.615", "Ni -3.042 5.242 39.684", "Ni -4.278 7.651 40.184", "Si -1.078 4.132 39.068", "Si -2.244 6.879 41.060", "Ni -0.759 3.654 42.430", "Ni -1.868 5.996 43.138", "Si -2.929 4.338 41.823", "Si -4.087 6.750 43.602", "Ni -1.906 9.871 37.843", "Ni -5.658 9.813 45.117", "Ni 0.884 4.403 45.785", "Si -3.394 9.186 44.571", "Si -4.539 11.443 46.315", "Ni -2.996 8.347 47.830", "Ni -5.662 9.813 50.557", "Ni 0.883 4.414 51.213", "Ni -4.152 10.654 48.503", "Si -3.393 9.132 50.016", "Si -5.264 9.026 47.300", "Si 1.272 3.622 49.036", "Si -4.553 11.446 51.802", "Ni -3.007 8.349 53.259", "Ni -4.162 10.658 53.937", "Si -5.272 9.029 52.725", "Si 1.272 3.640 54.471", "Ni -0.268 6.715 45.114", "Ni -1.423 9.054 45.794", "Si 1.987 6.024 44.568", "Si 0.835 8.348 46.329", "Ni 2.390 5.256 47.826", "Ni -0.272 6.729 50.558", "Ni -1.424 9.033 51.222", "Ni 1.234 7.557 48.507", "Si 1.998 6.042 50.019", "Si 0.124 5.928 47.295", "Si -1.032 8.248 49.048", "Si 0.834 8.366 51.802", "Ni 2.382 5.269 53.259", "Ni 1.227 7.579 53.937", "Si 0.117 5.949 52.725", "Si -1.038 8.259 54.471", "Ni -2.579 11.382 45.081", "Ni -3.729 13.659 45.743", "Si -0.327 10.687 44.539", "Si -1.470 12.990 46.321", "Ni 0.074 9.877 47.835", "Ni -2.580 11.355 50.558", "Ni -3.731 13.655 51.217", "Ni -1.076 12.192 48.507", "Si -0.315 10.667 50.017", "Si -2.189 10.577 47.285", "Si -3.340 12.872 49.043", "Si -1.472 12.987 51.804", "Ni 0.073 9.888 53.259", "Ni -1.082 12.198 53.937", "Si -2.192 10.569 52.725", "Si -3.347 12.879 54.471", "Ni 2.806 8.241 45.109", "Ni -2.221 2.857 45.790", "Si -6.452 7.591 44.570", "Si 0.061 2.183 46.319", "Ni -6.079 6.807 47.824", "Ni 2.807 8.270 50.560", "Ni -2.193 2.874 51.221", "Ni 0.461 1.402 48.504", "Si -6.473 7.587 50.015", "Si 3.205 7.462 47.292", "Si -1.809 2.082 49.047", "Si 0.066 2.207 51.802", "Ni -6.087 6.809 53.259", "Ni 0.458 1.419 53.937", "Si 3.197 7.489 52.725", "Si -1.807 2.100 54.471", "Ni -3.362 5.195 45.116", "Ni -4.492 7.523 45.779", "Si -1.097 4.475 44.615", "Si -2.239 6.824 46.324", "Ni -0.704 3.708 47.824", "Ni -3.352 5.194 50.557", "Ni -4.503 7.496 51.215", "Ni -1.844 6.024 48.504", "Si -1.086 4.502 50.014", "Si -2.966 4.400 47.290", "Si -4.108 6.713 49.041", "Si -2.244 6.828 51.801", "Ni -0.697 3.729 53.259", "Ni -1.852 6.039 53.937", "Si -2.962 4.410 52.725", "Si -4.117 6.719 54.471"]}, "run_times": ["r²SCAN relaxation in our DFT code, 24 runs (271 to 272 atoms): 413 to 814 s each on 16 vCPUs (AMD EPYC).", "search of the dopant's sites with the learned potential PET-MAD (271 atoms): 2,122 s on 16 vCPUs (AMD EPYC).", "r²SCAN single point in our DFT code, 14 runs (2 to 271 atoms): 3 to 369 s each on 16 vCPUs (AMD EPYC).", "r²SCAN single point in our DFT code, 16 runs (271 to 542 atoms): 314 to 1,535 s each on 32 vCPUs (AMD EPYC).", "HSE06 single point in our DFT code, 6 runs (271 atoms): 404 to 1,128 s each on 60 vCPUs (AMD EPYC, Intel Xeon).", "HSE06 single point in our DFT code, 6 runs (271 atoms): 434 to 549 s each on 32 vCPUs (AMD EPYC).", "r²SCAN relaxation in our DFT code, 4 runs (542 atoms): 512 to 900 s each on 60 vCPUs (AMD EPYC, Intel Xeon).", "r²SCAN band edges of a bulk crystal in our DFT code, 2 runs (2 atoms): 5 s each on 16 vCPUs (AMD EPYC).", "HSE06 band edges of a bulk crystal in our DFT code (2 atoms): 7 s on 16 vCPUs (AMD EPYC)."]}